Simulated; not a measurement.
{"material": "amorphous C₃₈Si₂₄B₂₀N₁₈ at 3.048 g/cm³", "nominal_atomic_percent": {"B": 20.0, "C": 38.0, "N": 18.0, "Si": 24.0}, "how_its_cells_were_made": "Learned potentials (NEPs) cooled 6 melts of about 100 atoms (starting temperature 4200 to 4900 K) at 9.6 to 40 K/ps, at the stated density. Of several coolings of each, the amorphous one of lowest energy was annealed by the learned potential PET-MAD. The amorphous ones were 6 from NEP89. VASP, in r²SCAN+rVV10 without spin, then relaxed each glass's atoms at 0 K. Springs hindered gas molecules from forming while it was hot. The density is an input. So fast a quench leaves far more dangling bonds than a real film has, and the composition may really crystallise or unmix.", "cell": "Number 6 of 6. One cell's values scatter about the glass's.", "atoms_in_the_cell": {"B": 20, "C": 38, "N": 18, "Si": 24}, "structure": {"method": "A learned potential's quench, last relaxed in r²SCAN+rVV10 by our DFT code.", "cubic_cell_side_angstrom": 9.55, "positions_angstrom": {"B": [[4.21, 7.67, 5.14], [5.53, 9.18, 4.72], [0.29, 5.78, 2.78], [1.02, 1.45, 7.54], [1.67, 3.77, 3.47], [3.33, 2.26, 4.74], [6.87, 1.63, 2.28], [8.23, 9.23, 3.7], [4.57, 3.01, 7.26], [0.82, 1.29, 3.67], [6.0, 5.95, 4.47], [5.75, 1.57, 0.0], [6.66, 4.03, 3.71], [2.92, 2.3, 1.62], [1.34, 4.44, 0.84], [9.5, 8.14, 1.62], [5.69, 0.3, 2.17], [4.23, 9.31, 5.95], [0.25, 0.28, 5.9], [6.56, 4.38, 6.16]], "C": [[5.61, 3.14, 6.06], [7.35, 2.78, 3.24], [4.74, 3.71, 8.65], [6.18, 1.88, 5.74], [6.77, 5.25, 7.39], [9.09, 0.8, 4.58], [9.35, 6.43, 5.01], [6.38, 7.37, 2.47], [9.11, 6.98, 6.36], [9.34, 6.81, 0.82], [6.58, 7.23, 3.81], [4.68, 2.2, 8.6], [2.35, 0.84, 7.42], [1.33, 9.28, 3.25], [4.36, 2.41, 2.26], [1.7, 3.22, 1.96], [8.51, 7.13, 9.19], [3.07, 7.7, 4.07], [2.6, 1.0, 0.91], [4.15, 1.56, 3.56], [0.27, 1.95, 8.84], [2.03, 8.6, 4.31], [4.87, 0.37, 3.46], [1.64, 8.97, 5.67], [6.73, 0.51, 8.93], [5.55, 0.62, 5.96], [7.02, 8.39, 4.59], [5.53, 1.76, 1.48], [0.59, 5.75, 1.28], [2.79, 0.13, 6.3], [7.39, 0.21, 2.42], [1.8, 2.45, 4.45], [4.82, 6.27, 5.54], [6.58, 8.61, 1.71], [0.04, 6.94, 3.75], [4.0, 3.26, 5.79], [8.84, 9.54, 7.17], [9.55, 8.32, 3.13]], "N": [[0.13, 9.17, 0.67], [2.15, 4.46, 9.17], [6.42, 7.88, 7.55], [9.45, 4.75, 8.19], [8.87, 3.29, 5.76], [0.11, 4.42, 3.34], [4.19, 6.43, 8.52], [4.02, 5.39, 1.48], [4.27, 9.07, 8.78], [6.84, 4.97, 0.72], [2.84, 4.88, 3.7], [2.11, 5.68, 6.46], [5.6, 4.9, 3.29], [2.98, 7.75, 1.27], [1.68, 7.76, 8.3], [7.13, 4.86, 4.86], [7.49, 2.94, 8.62], [0.54, 2.12, 2.22]], "Si": [[5.43, 6.46, 7.27], [8.78, 3.3, 2.18], [8.87, 4.71, 4.87], [0.81, 1.15, 0.78], [2.83, 9.24, 2.14], [6.43, 4.22, 8.83], [3.4, 1.01, 8.86], [0.14, 8.51, 8.62], [7.89, 2.06, 4.9], [5.89, 5.79, 1.74], [7.75, 8.28, 6.3], [0.94, 2.71, 6.05], [8.11, 1.37, 8.24], [8.39, 5.98, 7.75], [3.25, 7.76, 9.07], [2.95, 6.56, 2.52], [5.57, 9.42, 7.69], [3.41, 5.06, 5.46], [3.74, 4.97, 9.31], [8.96, 3.5, 9.26], [4.15, 4.16, 2.74], [1.41, 7.3, 6.65], [1.46, 4.47, 7.57], [7.07, 8.37, 9.49]]}}, "density": {"method": "It's an input.", "g_per_cm3": 3.05}, "pressure": {"method": "The static pressure at that density, in r²SCAN+rVV10 by our DFT code.", "known_error": "It was within 1.5 GPa of VASP's in 19 films. It depends on the quench, and isn't a prediction of a deposited film's stress.", "gpa": 10.0}, "thermal_conductivity": {"method": "Calculated by the harmonic theory of Allen and Feldman, in r²SCAN+rVV10 without spin, by our plane-wave PAW DFT code. That relaxed the cell's atoms again at its volume, to 0.003 eV/Å, and found its force constants by perturbation theory, at 500 eV and the k-point (¼, ¼, ¼). They were interpolated to 4×4×4 wavevectors, with the long-ranged forces of the Born charges. A mode's diffusivity sums its couplings to the others by the heat flux, and we gave that sum's delta function a Gaussian's standard deviation of 2.2 meV, which is four spacings of the lower half of the modes. The modes have Bose–Einstein statistics, and the structure is frozen at every temperature. Anharmonicity, the long free paths of sound waves, any electrons' heat and a film's interfaces are left out.", "known_error": "It failed its check, and can read far too low. For 17 films of silicon nitride, silicon and carbon at room temperature, it gave a median 0.7 of the measured value, and 0.4 to 1.0 for eight in ten. It told them apart no better than one constant does. Hydrogenated silicon came out at a third of the measured value, and a bulk diamond-like carbon at under a tenth. Three carbon films read 0.8 to 1.5 at room temperature, and 0.4 to 0.9 at 100 K.", "cautions": ["Some of these results are doubtful; see the notes after them."], "at_300_k_w_per_m_k": 1.57, "along_x_y_and_z_at_300_k_w_per_m_k": [1.4, 1.68, 1.63], "by_temperature_w_per_m_k": {"100 K": 0.511, "150 K": 0.874, "200 K": 1.17, "250 K": 1.4, "300 K": 1.57, "400 K": 1.8, "500 K": 1.94, "600 K": 2.02}, "notes_on_the_results": {"cautions": ["In this cell, halving or doubling the Gaussian changes the value at 100 K by 26%."]}}, "dielectric_response": {"method": "Perturbation theory in r²SCAN+rVV10 by our DFT code, on a shifted 2×2×2 mesh, with the ions' part from the harmonic modes at Γ. One soft mode can dominate that part in a cell.", "known_error": "These weren't checked against measurements, and defect levels in a quenched cell's gap can inflate them. In 16 cells the electronic constant was a median 7% above that of a method in VASP, and the static one 11%.", "electronic_dielectric_constant": 9.44, "static_dielectric_constant": 15.0, "mean_born_charges_e": {"B": 1.33, "C": -1.39, "N": -2.93, "Si": 3.3}}, "run_times": ["r²SCAN+rVV10 relaxation, perturbation theory with a field and Allen–Feldman sums in our DFT code (100 atoms): 452 s on 16 vCPUs (AMD EPYC)."]}